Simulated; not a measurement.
{"series": "On fluorinated β-Ga₂O₃(010), with 11.6 F per nm², GaL₃ hands one L to one Ga atom, and leaves with one of the surface's halogen atoms", "what_changes": "the ligand L", "about": "These values are gathered from the members' own records, and the series may have further members that aren't given here. A pair of members is compared in the methods that have both. The methods disagree on it if two put it in opposite orders, each by more than any stated margin, and it's otherwise too close to tell if one is within that margin. Signs are counted likewise. A percentage is null where the mean size is within the margin. Agreement between methods doesn't show that they're right.", "quantities": [{"quantity": "the barrier from the lowest earlier minimum on the surface to the saddle, in eV", "methods_and_checks": ["A model of a step in thermal atomic layer etching. Materials and reagents are varied systematically, so this pair needn't be a known or workable etch. A star marks what is bound to the surface. Each gas is the one written molecule, though some would condense or form dimers, as those of Al and Ga do strongly. Plane-wave PAW DFT on slabs in the DFT code, with no zero-point terms. A learned potential proposed the structures, r²SCAN+rVV10 converged them, and any other method is a single point on those. This sort missed our check against the temperatures at which chlorosilanes begin to exchange Cl for F on fluoride powders, which tests only an order. Over 14 cases, the path's highest point over the free reagent in r²SCAN+rVV10 put 16 of 22 like pairs (73%) in the measured order, where the mark was 75% and chance gives 50%. No other reagent or sort of surface was tested. Si(CH₃)₄, which doesn't react, lay above SiCl₄ on 5 of the 5 fluorides that have both values, where the mark was 5 of 6. No single step's measured barrier was found. RPBE has no dispersion term, so can put a state that dispersion binds, as it does a large adsorbed molecule, far too high. The methods' agreement is therefore also counted without it. A search with twice the effort and another seed led DFT to a highest saddle or a product over 0.1 eV lower in 8 of 28 repeated cases (by up to 1.19 eV), and to another sort of outcome in 3. On bare oxides alone, it found a lower one in 4 of 7. "], "members": [{"member": "CH₃", "note": "F* + Ga(CH₃)₃ → CH₃* + GaF(CH₃)₂. Ga goes to a terminal F that isn't bonded to that Ga atom. It's on the prepared surface, which can rebuild to a lower form. A path with no barrier was found."}, {"member": "Cl", "note": "F* + GaCl₃ → Cl* + GaFCl₂. Ga goes to a terminal F that isn't bonded to that Ga atom. The Ga–F bond is already made at the path's start, and its forming may have a barrier. In r²SCAN+rVV10 this path's own products lie 1.3 eV above the saddle. Once the gas had left, the ligand moved to another atom. It's on the prepared surface, which can rebuild to a lower form.", "r²SCAN+rVV10": 0.76, "HSE06-D3(BJ)": 0.8, "rev-vdW-DF2": 0.75, "RPBE": 0.81, "ωB97M-V": 0.71}, {"member": "NMe₂", "note": "F* + Ga(NMe₂)₃ → NMe₂* + GaF(NMe₂)₂. NMe₂ is dimethylamide. Ga goes to a bridging F of the same Ga atom. The Ga–F bond is already made at the path's start, and its forming may have a barrier. In r²SCAN+rVV10 this path's own products lie 1.2 eV above the saddle. No path was converged up to one of its minima, so a higher saddle may lie there. It's on the prepared surface, which can rebuild to a lower form. Its own record lists a doubt.", "r²SCAN+rVV10": 1.48, "HSE06-D3(BJ)": 1.53, "rev-vdW-DF2": 1.43, "RPBE": 1.43}], "agreement": {"margin": 0.03, "all methods but RPBE": {"on_each_member's_sign": {"agree": 2, "disagree": 0}, "on_each_pair's_order": {"agree": 1, "disagree": 0}}, "all methods": {"on_each_member's_sign": {"agree": 2, "disagree": 0}, "on_each_pair's_order": {"agree": 1, "disagree": 0}}, "HSE06-D3(BJ) against r²SCAN+rVV10": {"on_each_member's_sign": {"agree": 2, "disagree": 0}, "on_each_pair's_order": {"agree": 1, "disagree": 0}, "mean_difference": 0.045, "mean_absolute_difference_as_percent_of_the_mean_size": 4.0, "mean_absolute_difference_in_changes_between_members_as_percent_of_their_mean_size": 1.4}, "rev-vdW-DF2 against r²SCAN+rVV10": {"on_each_member's_sign": {"agree": 2, "disagree": 0}, "on_each_pair's_order": {"agree": 1, "disagree": 0}, "mean_difference": -0.03, "mean_absolute_difference_as_percent_of_the_mean_size": 2.7, "mean_absolute_difference_in_changes_between_members_as_percent_of_their_mean_size": 5.6}, "RPBE against r²SCAN+rVV10": {"on_each_member's_sign": {"agree": 2, "disagree": 0}, "on_each_pair's_order": {"agree": 1, "disagree": 0}, "mean_difference": 0.0, "mean_absolute_difference_as_percent_of_the_mean_size": 4.5, "mean_absolute_difference_in_changes_between_members_as_percent_of_their_mean_size": 13.9}}}, {"quantity": "the largest rise on the whole way from the reactants to the products, any desorption included, in eV", "methods_and_checks": ["A model of a step in thermal atomic layer etching. Materials and reagents are varied systematically, so this pair needn't be a known or workable etch. A star marks what is bound to the surface. Each gas is the one written molecule, though some would condense or form dimers, as those of Al and Ga do strongly. Plane-wave PAW DFT on slabs in the DFT code, with no zero-point terms. A learned potential proposed the structures, r²SCAN+rVV10 converged them, and any other method is a single point on those. This sort missed our check against the temperatures at which chlorosilanes begin to exchange Cl for F on fluoride powders, which tests only an order. Over 14 cases, the path's highest point over the free reagent in r²SCAN+rVV10 put 16 of 22 like pairs (73%) in the measured order, where the mark was 75% and chance gives 50%. No other reagent or sort of surface was tested. Si(CH₃)₄, which doesn't react, lay above SiCl₄ on 5 of the 5 fluorides that have both values, where the mark was 5 of 6. No single step's measured barrier was found. RPBE has no dispersion term, so can put a state that dispersion binds, as it does a large adsorbed molecule, far too high. The methods' agreement is therefore also counted without it. A search with twice the effort and another seed led DFT to a highest saddle or a product over 0.1 eV lower in 8 of 28 repeated cases (by up to 1.19 eV), and to another sort of outcome in 3. On bare oxides alone, it found a lower one in 4 of 7. "], "members": [{"member": "CH₃", "note": "F* + Ga(CH₃)₃ → CH₃* + GaF(CH₃)₂. Ga goes to a terminal F that isn't bonded to that Ga atom. It's on the prepared surface, which can rebuild to a lower form. Its path ends far above the lowest product."}, {"member": "Cl", "note": "F* + GaCl₃ → Cl* + GaFCl₂. Ga goes to a terminal F that isn't bonded to that Ga atom. The Ga–F bond is already made at the path's start, and its forming may have a barrier. In r²SCAN+rVV10 this path's own products lie 1.3 eV above the saddle. Once the gas had left, the ligand moved to another atom. It's on the prepared surface, which can rebuild to a lower form. In r²SCAN+rVV10 it is the leaving molecule's desorption (with any later settling of the surface), after the exchange, from the most strongly bound state that a separate search found, into which no path was calculated. Along the path alone it's 2.02 eV.", "r²SCAN+rVV10": 2.18, "HSE06-D3(BJ)": 2.01, "rev-vdW-DF2": 1.65, "RPBE": 0.81, "ωB97M-V": 2.13}, {"member": "NMe₂", "note": "F* + Ga(NMe₂)₃ → NMe₂* + GaF(NMe₂)₂. NMe₂ is dimethylamide. Ga goes to a bridging F of the same Ga atom. The Ga–F bond is already made at the path's start, and its forming may have a barrier. In r²SCAN+rVV10 this path's own products lie 1.2 eV above the saddle. No path was converged up to one of its minima, so a higher saddle may lie there. It's on the prepared surface, which can rebuild to a lower form. In r²SCAN+rVV10 it is the leaving molecule's desorption (with any later settling of the surface), after the exchange, from the most strongly bound state that was found, into which no path was calculated. Along the path alone it's 2.71 eV. Its own record lists a doubt. ", "HSE06-D3(BJ)": 2.81, "rev-vdW-DF2": 2.47, "RPBE": 1.43}]}, {"quantity": "the saddle's energy from the gas, in eV", "methods_and_checks": ["A model of a step in thermal atomic layer etching. Materials and reagents are varied systematically, so this pair needn't be a known or workable etch. A star marks what is bound to the surface. Each gas is the one written molecule, though some would condense or form dimers, as those of Al and Ga do strongly. Plane-wave PAW DFT on slabs in the DFT code, with no zero-point terms. A learned potential proposed the structures, r²SCAN+rVV10 converged them, and any other method is a single point on those. This sort missed our check against the temperatures at which chlorosilanes begin to exchange Cl for F on fluoride powders, which tests only an order. Over 14 cases, the path's highest point over the free reagent in r²SCAN+rVV10 put 16 of 22 like pairs (73%) in the measured order, where the mark was 75% and chance gives 50%. No other reagent or sort of surface was tested. Si(CH₃)₄, which doesn't react, lay above SiCl₄ on 5 of the 5 fluorides that have both values, where the mark was 5 of 6. No single step's measured barrier was found. RPBE has no dispersion term, so can put a state that dispersion binds, as it does a large adsorbed molecule, far too high. The methods' agreement is therefore also counted without it. A search with twice the effort and another seed led DFT to a highest saddle or a product over 0.1 eV lower in 8 of 28 repeated cases (by up to 1.19 eV), and to another sort of outcome in 3. On bare oxides alone, it found a lower one in 4 of 7. "], "members": [{"member": "CH₃", "note": "F* + Ga(CH₃)₃ → CH₃* + GaF(CH₃)₂. Ga goes to a terminal F that isn't bonded to that Ga atom. It's on the prepared surface, which can rebuild to a lower form. A path with no barrier was found."}, {"member": "Cl", "note": "F* + GaCl₃ → Cl* + GaFCl₂. Ga goes to a terminal F that isn't bonded to that Ga atom. The Ga–F bond is already made at the path's start, and its forming may have a barrier. In r²SCAN+rVV10 this path's own products lie 1.3 eV above the saddle. Once the gas had left, the ligand moved to another atom. It's on the prepared surface, which can rebuild to a lower form.", "r²SCAN+rVV10": -1.24, "HSE06-D3(BJ)": -1.09, "rev-vdW-DF2": -0.82, "RPBE": 0.34, "ωB97M-V": -1.2}, {"member": "NMe₂", "note": "F* + Ga(NMe₂)₃ → NMe₂* + GaF(NMe₂)₂. NMe₂ is dimethylamide. Ga goes to a bridging F of the same Ga atom. The Ga–F bond is already made at the path's start, and its forming may have a barrier. In r²SCAN+rVV10 this path's own products lie 1.2 eV above the saddle. No path was converged up to one of its minima, so a higher saddle may lie there. It's on the prepared surface, which can rebuild to a lower form. Its own record lists a doubt.", "r²SCAN+rVV10": -2.45, "HSE06-D3(BJ)": -2.17, "rev-vdW-DF2": -1.93, "RPBE": 0.25}], "agreement": {"margin": 0.03, "all methods but RPBE": {"on_each_member's_sign": {"agree": 2, "disagree": 0}, "on_each_pair's_order": {"agree": 1, "disagree": 0}}, "all methods": {"on_each_member's_sign": {"agree": 0, "disagree": 2}, "on_each_pair's_order": {"agree": 1, "disagree": 0}}, "HSE06-D3(BJ) against r²SCAN+rVV10": {"on_each_member's_sign": {"agree": 2, "disagree": 0}, "on_each_pair's_order": {"agree": 1, "disagree": 0}, "mean_difference": 0.215, "mean_absolute_difference_as_percent_of_the_mean_size": 11.7, "mean_absolute_difference_in_changes_between_members_as_percent_of_their_mean_size": 10.7}, "rev-vdW-DF2 against r²SCAN+rVV10": {"on_each_member's_sign": {"agree": 2, "disagree": 0}, "on_each_pair's_order": {"agree": 1, "disagree": 0}, "mean_difference": 0.47, "mean_absolute_difference_as_percent_of_the_mean_size": 25.5, "mean_absolute_difference_in_changes_between_members_as_percent_of_their_mean_size": 8.3}, "RPBE against r²SCAN+rVV10": {"on_each_member's_sign": {"agree": 0, "disagree": 2}, "on_each_pair's_order": {"agree": 1, "disagree": 0}, "mean_difference": 2.14, "mean_absolute_difference_as_percent_of_the_mean_size": 116.0, "mean_absolute_difference_in_changes_between_members_as_percent_of_their_mean_size": 92.6}}}, {"quantity": "the adsorption energy, in eV", "methods_and_checks": ["A model of a step in thermal atomic layer etching. Materials and reagents are varied systematically, so this pair needn't be a known or workable etch. A star marks what is bound to the surface. Each gas is the one written molecule, though some would condense or form dimers, as those of Al and Ga do strongly. Plane-wave PAW DFT on slabs in the DFT code, with no zero-point terms. A learned potential proposed the structures, r²SCAN+rVV10 converged them, and any other method is a single point on those. This sort missed our check against the temperatures at which chlorosilanes begin to exchange Cl for F on fluoride powders, which tests only an order. Over 14 cases, the path's highest point over the free reagent in r²SCAN+rVV10 put 16 of 22 like pairs (73%) in the measured order, where the mark was 75% and chance gives 50%. No other reagent or sort of surface was tested. Si(CH₃)₄, which doesn't react, lay above SiCl₄ on 5 of the 5 fluorides that have both values, where the mark was 5 of 6. No single step's measured barrier was found. RPBE has no dispersion term, so can put a state that dispersion binds, as it does a large adsorbed molecule, far too high. The methods' agreement is therefore also counted without it. A search with twice the effort and another seed led DFT to a highest saddle or a product over 0.1 eV lower in 8 of 28 repeated cases (by up to 1.19 eV), and to another sort of outcome in 3. On bare oxides alone, it found a lower one in 4 of 7. "], "members": [{"member": "CH₃", "note": "F* + Ga(CH₃)₃ → CH₃* + GaF(CH₃)₂. The gas is bound as an adduct, by its Ga to the surface's F. A ligand has all but passed to the surface. It's on the prepared surface, which can rebuild to a lower form. Its own record lists a doubt.", "r²SCAN+rVV10": -1.36, "HSE06-D3(BJ)": -1.21, "rev-vdW-DF2": -1.11, "RPBE": 0.08, "ωB97M-V": -1.28}, {"member": "Cl", "note": "F* + GaCl₃ → Cl* + GaFCl₂. The gas is bound as an adduct, by its Ga to the surface's F. Once the gas had left, the ligand moved to another atom. It's on the prepared surface, which can rebuild to a lower form.", "r²SCAN+rVV10": -2.0, "HSE06-D3(BJ)": -1.88, "rev-vdW-DF2": -1.57, "RPBE": -0.47, "ωB97M-V": -1.91}, {"member": "NMe₂", "note": "F* + Ga(NMe₂)₃ → NMe₂* + GaF(NMe₂)₂. NMe₂ is dimethylamide. The gas is bound as an adduct, by its Ga to the surface's F. It's on the prepared surface, which can rebuild to a lower form. Its own record lists a doubt.", "r²SCAN+rVV10": -3.93, "HSE06-D3(BJ)": -3.7, "rev-vdW-DF2": -3.37, "RPBE": -1.18}], "agreement": {"margin": 0.03, "all methods but RPBE": {"on_each_member's_sign": {"agree": 3, "disagree": 0}, "on_each_pair's_order": {"agree": 3, "disagree": 0}}, "all methods": {"on_each_member's_sign": {"agree": 2, "disagree": 1}, "on_each_pair's_order": {"agree": 3, "disagree": 0}}, "HSE06-D3(BJ) against r²SCAN+rVV10": {"on_each_member's_sign": {"agree": 3, "disagree": 0}, "on_each_pair's_order": {"agree": 3, "disagree": 0}, "mean_difference": 0.167, "mean_absolute_difference_as_percent_of_the_mean_size": 6.9, "mean_absolute_difference_in_changes_between_members_as_percent_of_their_mean_size": 4.3}, "rev-vdW-DF2 against r²SCAN+rVV10": {"on_each_member's_sign": {"agree": 3, "disagree": 0}, "on_each_pair's_order": {"agree": 3, "disagree": 0}, "mean_difference": 0.413, "mean_absolute_difference_as_percent_of_the_mean_size": 17.0, "mean_absolute_difference_in_changes_between_members_as_percent_of_their_mean_size": 12.1}, "ωB97M-V against r²SCAN+rVV10": {"on_each_member's_sign": {"agree": 2, "disagree": 0}, "on_each_pair's_order": {"agree": 1, "disagree": 0}, "mean_difference": 0.085, "mean_absolute_difference_as_percent_of_the_mean_size": 5.1, "mean_absolute_difference_in_changes_between_members_as_percent_of_their_mean_size": 1.6}, "RPBE against r²SCAN+rVV10": {"on_each_member's_sign": {"agree": 2, "disagree": 1}, "on_each_pair's_order": {"agree": 3, "disagree": 0}, "mean_difference": 1.91, "mean_absolute_difference_as_percent_of_the_mean_size": 78.5, "mean_absolute_difference_in_changes_between_members_as_percent_of_their_mean_size": 51.0}}}, {"quantity": "the reaction energy, in eV", "methods_and_checks": ["A model of a step in thermal atomic layer etching. Materials and reagents are varied systematically, so this pair needn't be a known or workable etch. A star marks what is bound to the surface. Each gas is the one written molecule, though some would condense or form dimers, as those of Al and Ga do strongly. Plane-wave PAW DFT on slabs in the DFT code, with no zero-point terms. A learned potential proposed the structures, r²SCAN+rVV10 converged them, and any other method is a single point on those. This sort missed our check against the temperatures at which chlorosilanes begin to exchange Cl for F on fluoride powders, which tests only an order. Over 14 cases, the path's highest point over the free reagent in r²SCAN+rVV10 put 16 of 22 like pairs (73%) in the measured order, where the mark was 75% and chance gives 50%. No other reagent or sort of surface was tested. Si(CH₃)₄, which doesn't react, lay above SiCl₄ on 5 of the 5 fluorides that have both values, where the mark was 5 of 6. No single step's measured barrier was found. RPBE has no dispersion term, so can put a state that dispersion binds, as it does a large adsorbed molecule, far too high. The methods' agreement is therefore also counted without it. A search with twice the effort and another seed led DFT to a highest saddle or a product over 0.1 eV lower in 8 of 28 repeated cases (by up to 1.19 eV), and to another sort of outcome in 3. On bare oxides alone, it found a lower one in 4 of 7. "], "members": [{"member": "CH₃", "note": "F* + Ga(CH₃)₃ → CH₃* + GaF(CH₃)₂. It's on the prepared surface, which can rebuild to a lower form. The surface after is in the lowest form that was found with the ligand on that atom, and not the path's own. In that form, 3 of the surface's own F have gone to new sites, and that state's energy includes this, on which the methods can differ much. Its own record lists a doubt.", "r²SCAN+rVV10": -0.35, "rev-vdW-DF2": -0.6, "RPBE": -0.78, "HSE06-D3(BJ)": -0.59, "ωB97M-V": -0.32}, {"member": "Cl", "note": "F* + GaCl₃ → Cl* + GaFCl₂. It's on the prepared surface, which can rebuild to a lower form. The surface after is in the lowest form that was found with the ligand on that atom, and not the path's own.", "r²SCAN+rVV10": -0.04, "rev-vdW-DF2": -0.04, "RPBE": 0.11, "HSE06-D3(BJ)": -0.1, "ωB97M-V": -0.02}, {"member": "NMe₂", "note": "F* + Ga(NMe₂)₃ → NMe₂* + GaF(NMe₂)₂. NMe₂ is dimethylamide. It's on the prepared surface, which can rebuild to a lower form. Its own record lists a doubt.", "r²SCAN+rVV10": -1.21, "HSE06-D3(BJ)": -1.25, "rev-vdW-DF2": -1.26, "RPBE": -0.89}], "agreement": {"margin": 0.03, "all methods but RPBE": {"on_each_member's_sign": {"agree": 2, "disagree": 0, "too_close_to_tell": 1}, "on_each_pair's_order": {"agree": 3, "disagree": 0}}, "all methods": {"on_each_member's_sign": {"agree": 2, "disagree": 1}, "on_each_pair's_order": {"agree": 3, "disagree": 0}}, "rev-vdW-DF2 against r²SCAN+rVV10": {"on_each_member's_sign": {"agree": 3, "disagree": 0}, "on_each_pair's_order": {"agree": 3, "disagree": 0}, "mean_difference": -0.1, "mean_absolute_difference_as_percent_of_the_mean_size": 18.8, "mean_absolute_difference_in_changes_between_members_as_percent_of_their_mean_size": 21.4}, "HSE06-D3(BJ) against r²SCAN+rVV10": {"on_each_member's_sign": {"agree": 3, "disagree": 0}, "on_each_pair's_order": {"agree": 3, "disagree": 0}, "mean_difference": -0.113, "mean_absolute_difference_as_percent_of_the_mean_size": 21.2, "mean_absolute_difference_in_changes_between_members_as_percent_of_their_mean_size": 17.1}, "ωB97M-V against r²SCAN+rVV10": {"on_each_member's_sign": {"agree": 1, "disagree": 0, "too_close_to_tell": 1}, "on_each_pair's_order": {"agree": 1, "disagree": 0}, "mean_difference": 0.025, "mean_absolute_difference_as_percent_of_the_mean_size": 12.8, "mean_absolute_difference_in_changes_between_members_as_percent_of_their_mean_size": 3.2}, "RPBE against r²SCAN+rVV10": {"on_each_member's_sign": {"agree": 2, "disagree": 1}, "on_each_pair's_order": {"agree": 3, "disagree": 0}, "mean_difference": 0.0133, "mean_absolute_difference_as_percent_of_the_mean_size": 56.2, "mean_absolute_difference_in_changes_between_members_as_percent_of_their_mean_size": 64.1}}}]}